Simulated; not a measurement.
{"formula": "La2Cu4InAl3", "space_group": "P-4m2", "property": "electric field gradients and quadrupole couplings", "method": {"name": "r²SCAN", "program": "dft", "known_error": "In our tests on 74 crystals, 83 quadrupole couplings of various elements lay typically 10% from the measured ones, and within 25% four times in five, though small ones can be far off."}, "notes": ["The gradients are for atoms at rest. Vzz is the tensor's principal value of largest size. A coupling is the size of eQVzz/h, for the isotope's tabulated quadrupole moment Q (Stone, IAEA, INDC(NDS)-0833, 2021). A site's number counts its element's sites in the structure's order.", "Spin–orbit coupling is left out, which can move the gradients at and beside In. In our tests it moved some heavy elements' by next to nothing, and Bi's in Bi₂Se₃ by over half.", "At La, In, Al1 and Al2, a coarser mesh of k-points may change the gradient by up to a quarter, or by 0.04 × 10²¹ V/m² where it is small."], "caution": "Some of these results are doubtful; see the notes after them.", "values": {"sites": {"La": {"Vzz_1e21_V_per_m2": 5.82, "asymmetry": 0.13, "isotope": "139La", "quadrupole_coupling_size_MHz": 29.0, "highest_NQR_line_MHz": 6.2}, "Cu1": {"Vzz_1e21_V_per_m2": -0.39, "asymmetry": 0.0, "Vzz_axis": "along c", "isotope": "63Cu", "quadrupole_coupling_size_MHz": 2.05, "highest_NQR_line_MHz": 1.03}, "Cu2": {"Vzz_1e21_V_per_m2": -0.35, "asymmetry": 0.0, "Vzz_axis": "along c", "isotope": "63Cu", "quadrupole_coupling_size_MHz": 1.86, "highest_NQR_line_MHz": 0.93}, "Cu3": {"Vzz_1e21_V_per_m2": 0.45, "asymmetry": 0.78, "Vzz_axis": "along c (towards a neighbouring Al)", "isotope": "63Cu", "quadrupole_coupling_size_MHz": 2.4, "highest_NQR_line_MHz": 1.32}, "In": {"Vzz_1e21_V_per_m2": -5.08, "asymmetry": 0.0, "isotope": "115In", "quadrupole_coupling_size_MHz": 94.9, "highest_NQR_line_MHz": 15.8}, "Al1": {"Vzz_1e21_V_per_m2": -1.31, "asymmetry": 0.0, "isotope": "27Al", "quadrupole_coupling_size_MHz": 4.64, "highest_NQR_line_MHz": 1.39}, "Al2": {"Vzz_1e21_V_per_m2": 0.31, "asymmetry": 0.02, "isotope": "27Al", "quadrupole_coupling_size_MHz": 1.11, "highest_NQR_line_MHz": 0.334}}}, "structure": {"cell": {"a": 4.346, "c": 10.282}, "sites": [["La", "2g", 0, 0.5, 0.2379], ["Cu", "1a", 0, 0, 0], ["Cu", "1b", 0.5, 0.5, 0], ["Cu", "2g", 0, 0.5, 0.6422], ["In", "1c", 0.5, 0.5, 0.5], ["Al", "1d", 0, 0, 0.5], ["Al", "2g", 0, 0.5, 0.8826]], "relaxed_in": "r²SCAN", "starting_structure": "a calculated one from the Alexandria database"}, "ground_state": {"method": "r²SCAN", "program": "dft", "energy_above_hull_meV_per_atom": 68, "magnetic_order": "none"}, "notes_on_the_results": {"notes": ["At Cu2, a coarser mesh of k-points changes the gradient by 8%.", "At Cu3, a coarser mesh of k-points changes the gradient by 10%.", "By Löwdin's projections, Cu1's d orbitals hold 9.70 electrons, and dxy + dx²−y² − (dxz + dyz)/2 − dz² is +0.01, with z along the axis of Vzz; Cu2's d orbitals hold 9.70 electrons, and dxy + dx²−y² − (dxz + dyz)/2 − dz² is +0.01, with z along the axis of Vzz; Cu3's d orbitals hold 9.70 electrons, and dxy + dx²−y² − (dxz + dyz)/2 − dz² is 0.00, with z along the axis of Vzz. These counts move charge from anions to cations, so they compare only between sites with like neighbours, and to about 0.03 electron. A positive imbalance makes Vzz more positive, but uneven p orbitals, which aren't counted, often outweigh it."]}, "run_times": {"this_property": ["r²SCAN single point with electric field gradients (10 atoms, 2,000 k-points): 35 s on 16 vCPUs (AMD EPYC).", "r²SCAN single point with electric field gradients (10 atoms, 968 k-points): 53 s on 4 vCPUs (AMD EPYC).", "r²SCAN single point (10 atoms, 432 k-points): 43 s on 4 vCPUs (AMD EPYC).", "Together these used 16 vCPU-minutes."]}}